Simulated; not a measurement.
{"formula": "LaMnInSe3", "space_group": "Cmcm", "property": "magnetic ground state among collinear orders", "method": {"name": "r²SCAN+rVV10", "program": "dft", "known_error": "On insulators without a U in our tests, it told rightly whether a magnet has a net moment or is an antiferromagnet in 124 of 135, missed measured ordered moments by 0.4 μB on average, and gave an order to 9 of 22 that really have none. Its competing phases and elements may have used any of our builds. Put on one zero, their energies agreed within 0.13 meV per atom in nine of ten, but about one magnetic run in fifty ended in another state."}, "notes": ["The moments are spins alone, and a site's is that within a sphere whose radius is about 0.4 of its atom's shortest bond.", "Without a U, the gap in r²SCAN+rVV10 of a compound with moments on an open d shell can be several times too narrow."], "caution": "Some of these results are doubtful; see the notes after them.", "values": {"magnetic_order": "antiferromagnetic", "kind_of_order_is_decided_in_this_method": true, "net_moment_μB_per_formula_unit": 0.0, "site_moments_μB": {"Mn": [4.13, -4.13]}, "list_of_orders": [{"order": "the ground state's order (spins opposed in all of the Mn–Mn pairs at 4.33 Å, none at 5.92 Å and half at 7.22 Å)", "energy_meV_per_magnetic_atom": -51}, {"order": "spins opposed in all of the Mn–Mn pairs at 4.33 Å, half at 5.92 Å and half at 7.22 Å", "energy_meV_per_magnetic_atom": -49}, {"order": "spins opposed in all of the Mn–Mn pairs at 4.33 Å, all at 5.92 Å and half at 7.22 Å", "energy_meV_per_magnetic_atom": -46}, {"order": "spins opposed in none of the Mn–Mn pairs at 4.33 Å, all at 5.92 Å and none at 7.22 Å", "energy_meV_per_magnetic_atom": -22}, {"order": "parallel spins", "energy_meV_per_magnetic_atom": 0}]}, "structure": {"cell": {"a": 4.315, "b": 13.798, "c": 11.635}, "sites": [["La", "4a", 0, 0, 0], ["Mn", "4c", 0, 0.4606, 0.25], ["In", "4c", 0, 0.7517, 0.25], ["Se", "4c", 0, 0.0638, 0.25], ["Se", "8f", 0, 0.3616, 0.0713]], "relaxed_in": "r²SCAN+rVV10", "starting_structure": "a calculated one from the Open Quantum Materials Database"}, "ground_state": {"method": "r²SCAN+rVV10", "program": "dft", "energy_above_hull_meV_per_atom": 118}, "notes_on_the_results": {"notes": ["By their coarse meshes of k-points, the list's energies can be several meV off.", "Spins are opposed in all of the Mn–Mn pairs at 4.31 Å and in none at 5.92 Å. The spins form alternating (110) layers, 4.1 Å apart.", "This is the lowest state found from nine collinear starts. The list's distances and energies, per Mn, are from rougher runs with fewer k-points, on the structure relaxed from parallel spins. With the two compared states relaxed and with the full k-points, this state lies 53 meV per Mn below parallel spins. The list leaves out further states, from −22 up."]}}